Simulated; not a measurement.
{"material": "amorphous Al₅₈La₃₆B₆ oxynitride with 39% N", "family": "silicate glasses and oxynitrides", "design": {"base": "Al", "second": "La", "second_percent": 36, "third": "B", "third_percent": 6, "fourth": null, "fourth_percent": 0, "nitrogen": 39}, "nominal_atomic_percent": {"Al": 25.72, "B": 2.66, "La": 15.96, "N": 21.71, "O": 33.95}, "method": "One cell of this glass, which learned potentials quenched from the melt and DFT then relaxed. One cell's values scatter about the glass's. Springs kept the hot anions from pairing. So fast a quench leaves more disorder than a real glass has, and the composition may really crystallise or unmix. VASP then calculated the cells in r²SCAN+rVV10 at one k-point, without spin. A cell counts as relaxed if no force is over 0.15 eV/Å. A learned potential proposes how the ions follow a strain or a field, and directions in which it slides are pinned. That can leave one cell's modulus a fifth too high. The moduli are Voigt's averages, an upper bound. Neighbours are counted within 1.32 times the cation's usual distance to its three nearest anions, and their means are over the cations. The mean bond length averages each kind of bond's median. The formation energy is from the elements' crystals and molecules, whose runs had their own cutoff and k-meshes, with no correction. The electrons' responses are plain r²SCAN's. The spectrum is of independent electrons on a finer mesh, with the empty bands raised by HSE06's shift. Tauc's line is fitted where α is 30,000 to 200,000 per cm, and no gap is given where it ends well below the cells' lowest transitions. The index is at 633 nm, from ε∞ in a finite field, with that spectrum's dispersion.", "check_against_measurements": {"summary": "Against measurements on dense films and bulk glasses of oxides and oxynitrides, this method's mean error, and its root-mean-square error in a change, were: density 1% low and 5% (45 cases); Young's modulus 18% low and 21% (29 cases); index 1% high and 3% (34 cases); dielectric constant κ 3% low and 37% (76 cases); Tauc gap 13% low and 23% (31 cases, and 1 with no value). Over amorphous materials of all sorts, they were 1% high and 2% for 50 bond lengths, and 1% high and 13% for 53 coordination numbers. No formation energy or thermal conductivity was compared.", "properties": {"density": {"bar": "met", "least_change_taken_as_resolved": "12%"}, "Young's modulus": {"bar": "missed, with an error in a change of 21% (23% among films), against a bar of 11% and 64% for predicting no change", "least_change_taken_as_resolved": "26%"}, "refractive index": {"bar": "missed, with an error in a change of 4.1% among films, against a bar of 3.5% and 19% for predicting no change", "least_change_taken_as_resolved": "7%"}, "dielectric constant κ": {"bar": "missed, with an error in a change of 37% (45% among films), against a bar of 15% and 90% for predicting no change", "least_change_taken_as_resolved": "57%"}, "Tauc gap": {"bar": "missed, with an error in a change of 23%, against a bar of 9% and 39% for predicting no change", "least_change_taken_as_resolved": "26%"}, "mean bond length": {"bar": "missed, with an error in a change of 2.7% among films, against a bar of 2% and 22% for predicting no change", "least_change_taken_as_resolved": "4%"}, "mean coordination number": {"bar": "missed, with an error in a change of 13% (15% among films), against a bar of 10% and 69% for predicting no change", "least_change_taken_as_resolved": "17%"}}}, "caution": "Some of these results are doubtful; see the notes after them.", "atoms_in_the_cell": {"Al": 25, "B": 3, "La": 15, "N": 21, "O": 33}, "density_g_per_cm3": 4.534, "youngs_modulus_gpa": 109.125, "mean_coordination": 4.884, "mean_bond_length_angstrom": 2.161, "formation_energy_ev_per_atom": -2.561, "bulk_modulus_gpa": 88.221, "shear_modulus_gpa": 42.171, "failures": [], "structure_from_the_learned_potential": {"cubic_cell_side_angstrom": 10.974, "positions_angstrom": {"Al": [[0.355, 3.083, 10.427], [1.375, 8.343, 7.968], [2.7, 10.022, 4.841], [0.089, 1.015, 3.847], [7.199, 2.657, 7.128], [1.973, 8.506, 2.058], [7.717, 8.671, 0.535], [8.193, 2.054, 4.262], [10.564, 5.969, 9.897], [0.826, 0.15, 9.485], [0.087, 0.74, 6.49], [5.499, 3.824, 4.814], [5.332, 3.273, 1.627], [5.156, 1.186, 3.496], [9.677, 6.894, 1.893], [7.21, 8.024, 3.584], [6.051, 6.414, 6.02], [3.864, 5.641, 7.526], [10.83, 8.51, 10.766], [1.9, 2.638, 8.222], [6.47, 0.053, 8.663], [9.209, 1.351, 9.005], [8.295, 5.078, 7.781], [3.409, 10.902, 7.941], [9.999, 2.959, 6.434]], "B": [[8.105, 4.009, 1.954], [10.877, 10.105, 1.457], [3.752, 8.28, 6.603]], "La": [[2.602, 2.603, 5.359], [4.838, 9.706, 1.496], [4.791, 2.993, 8.92], [3.816, 6.668, 3.749], [6.747, 5.325, 10.549], [5.12, 8.154, 8.897], [0.427, 4.412, 2.779], [2.355, 1.4, 1.315], [0.85, 5.681, 6.625], [10.724, 8.827, 4.409], [8.216, 1.21, 1.132], [6.013, 10.022, 5.581], [9.001, 8.245, 7.923], [8.557, 5.297, 4.505], [2.766, 5.62, 10.775]], "N": [[0.022, 8.078, 6.675], [4.712, 1.526, 1.78], [4.682, 5.891, 9.16], [2.866, 7.327, 7.297], [2.171, 8.5, 3.919], [7.118, 3.408, 1.092], [1.543, 1.791, 9.854], [0.578, 7.493, 9.442], [3.33, 1.686, 7.577], [6.946, 3.95, 8.377], [3.549, 9.734, 6.51], [0.073, 8.628, 1.638], [9.754, 1.543, 5.138], [8.842, 3.264, 2.99], [4.847, 5.001, 6.042], [9.617, 4.707, 6.503], [3.105, 7.124, 1.514], [5.09, 7.876, 6.293], [1.103, 0.03, 5.131], [0.67, 2.472, 6.912], [10.539, 0.157, 2.32]], "O": [[8.227, 7.934, 2.108], [1.815, 4.908, 4.63], [9.083, 8.516, 10.444], [2.681, 4.309, 7.918], [4.782, 10.677, 9.187], [8.931, 5.964, 9.189], [10.453, 0.212, 8.239], [1.287, 3.647, 0.861], [8.844, 2.199, 7.544], [6.248, 1.219, 7.361], [4.798, 2.24, 4.839], [8.41, 5.382, 1.826], [7.755, 0.666, 9.671], [7.212, 3.21, 5.373], [10.288, 6.517, 3.527], [1.256, 2.272, 3.346], [6.356, 7.779, 10.853], [5.179, 4.274, 3.131], [0.088, 10.34, 10.913], [4.498, 4.0, 0.233], [8.1, 8.817, 4.862], [4.103, 10.821, 3.993], [5.624, 8.668, 3.332], [10.638, 6.071, 0.679], [6.953, 9.518, 7.908], [2.579, 10.062, 1.342], [7.077, 10.207, 1.001], [0.402, 4.506, 9.399], [1.931, 9.999, 8.662], [6.617, 6.47, 4.304], [6.942, 0.916, 3.721], [9.788, 2.229, 10.414], [7.56, 6.466, 6.919]]}}, "structure_relaxed_by_dft": {"cubic_cell_side_angstrom": 10.978, "positions_angstrom": {"Al": [[0.355, 3.095, 10.399], [1.382, 8.358, 7.965], [2.706, 10.047, 4.859], [0.132, 1.128, 3.821], [7.197, 2.637, 7.106], [1.961, 8.364, 2.092], [7.721, 8.694, 0.534], [8.155, 2.009, 4.244], [10.535, 5.998, 9.889], [0.829, 0.126, 9.457], [0.095, 0.755, 6.461], [5.516, 3.855, 4.824], [5.258, 3.262, 1.605], [5.11, 1.252, 3.56], [9.44, 6.688, 1.88], [7.222, 8.024, 3.603], [6.109, 6.449, 6.043], [3.909, 5.644, 7.528], [10.832, 8.464, 10.848], [1.925, 2.616, 8.223], [6.501, 0.04, 8.646], [9.224, 1.344, 8.953], [8.287, 5.075, 7.777], [3.431, 10.905, 7.945], [9.998, 2.955, 6.411]], "B": [[7.971, 3.939, 1.911], [10.973, 10.161, 1.439], [3.77, 8.29, 6.613]], "La": [[2.601, 2.631, 5.358], [4.927, 9.956, 1.602], [4.831, 2.913, 8.97], [3.862, 6.674, 3.905], [6.707, 5.316, 10.504], [5.108, 8.188, 8.939], [0.921, 4.852, 2.711], [2.204, 1.358, 1.328], [0.839, 5.643, 6.776], [10.723, 8.837, 4.388], [8.323, 1.255, 1.073], [6.034, 10.048, 5.589], [9.021, 8.262, 7.939], [8.588, 5.169, 4.465], [2.717, 5.533, 10.665]], "N": [[0.027, 8.096, 6.668], [4.589, 1.543, 1.843], [4.733, 5.915, 9.164], [2.892, 7.333, 7.327], [2.235, 8.521, 3.933], [7.019, 3.353, 0.995], [1.529, 1.78, 9.835], [0.574, 7.507, 9.444], [3.357, 1.692, 7.591], [6.94, 3.929, 8.348], [3.566, 9.745, 6.519], [0.126, 8.726, 1.695], [9.765, 1.568, 5.095], [8.678, 3.194, 2.929], [4.875, 5.059, 6.026], [9.614, 4.707, 6.514], [2.568, 6.567, 1.803], [5.103, 7.89, 6.279], [1.129, 0.089, 5.099], [0.67, 2.494, 6.926], [10.722, 0.303, 2.232]], "O": [[8.192, 7.924, 2.1], [1.938, 4.994, 4.822], [9.091, 8.523, 10.456], [2.727, 4.307, 7.99], [4.817, 10.734, 9.19], [8.92, 5.947, 9.189], [10.465, 0.196, 8.201], [1.289, 3.634, 0.814], [8.844, 2.172, 7.494], [6.28, 1.17, 7.312], [4.797, 2.284, 4.912], [8.236, 5.337, 1.795], [7.778, 0.669, 9.637], [7.208, 3.191, 5.366], [10.225, 6.472, 3.461], [1.303, 2.409, 3.348], [6.342, 7.816, 10.873], [5.191, 4.246, 3.128], [0.112, 10.339, 10.892], [4.408, 3.963, 0.207], [8.122, 8.862, 4.854], [4.099, 10.856, 4.018], [5.629, 8.653, 3.335], [10.523, 6.165, 0.644], [6.96, 9.496, 7.918], [2.711, 9.789, 1.223], [7.179, 10.265, 0.999], [0.43, 4.559, 9.41], [1.96, 10.0, 8.655], [6.698, 6.465, 4.335], [6.868, 0.873, 3.768], [9.791, 2.264, 10.337], [7.566, 6.501, 6.993]]}}, "notes_on_the_results": {"known_limit": "Over the 6 cells of amorphous Al₅₈La₃₆B₆ oxynitride with 39% N, 4 of the 16 B atoms have only two neighbours. The learned potential's fast quench often leaves such atoms, so boron's coordination here, and the properties that depend on it, needn't be a real glass's. In the comparison with measurements, five of nine films with much La or Zr had a calculated κ of 1.6 to 1.8 times the measured one, though two of LaLuO₃ had a third too little. So a rise in κ that comes from adding either may not be real."}, "run_times": ["melt and quench on the learned potential PET-MAD-S 1.6 (with VASP's single points, to correct its pressure), 6 runs (97 to 99 atoms): 6,796 to 7,215 s each on 4 vCPUs (AMD EPYC).", "r²SCAN+rVV10 relaxation in VASP, 6 runs (97 to 99 atoms): 326 to 1,637 s each on 16 vCPUs (AMD EPYC, Intel Xeon).", "r²SCAN response to a field in VASP, 4 runs (97 atoms): 1,313 to 2,307 s each on 16 vCPUs (AMD EPYC, Intel Xeon).", "r²SCAN+rVV10 force constants in VASP, 4 runs (97 atoms): 756 to 905 s each on 16 vCPUs (AMD EPYC).", "r²SCAN+rVV10 elastic constants in VASP, 6 runs (97 to 99 atoms): 886 to 1,815 s each on 16 vCPUs (AMD EPYC).", "HSE06 levels in VASP, 4 runs (97 atoms): 156 to 326 s each on 16 vCPUs (AMD EPYC).", "r²SCAN optical spectrum in VASP, 4 runs (97 atoms): 703 to 1,294 s each on 16 vCPUs (AMD EPYC, Intel Xeon)."]}